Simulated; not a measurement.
{"formula": "Ta2CS2", "space_group": "R-3m", "property": "optical response and colour of a metal", "method": {"name": "r²SCAN+rVV10", "program": "dft", "known_error": "In our tests on 21 metals, its reflectance near 633 nm missed the measured one by 4 percentage points in the median, but by 19 to 28 in copper, TiN and AuAl₂, and in an earlier test by 38 in VN."}, "notes": ["The spectrum is that of independent particles, without local fields or spin–orbit coupling. The free electrons' damping isn't calculated, but taken as 0.1 eV. The transitions between bands are smeared by 0.1 eV, and their lifetimes, which would smooth peaks and dips, are left out.", "A reflectance is a flat surface's at normal incidence, and the colour is that of its mirror reflection in daylight. They and ε are means over polarisations. The film is free-standing and has that mean ε, and the sunlight is AM1.5G. The sphere is far smaller than the wavelength, and a value for a range is a mean over photon energy. The dip is the lowest clear local minimum from 390 to 750 nm, and its place is only rough.", "Local fields would change ε most for light polarised perpendicular to its layers.", "The lowest plasmon is taken as the first energy at which ε₁ rises through zero with an ε₂ under 2, or under 5 if that zero is sharp. The strongest peak of energy loss can lie far higher."], "structure": {"cell": {"a": 3.276, "c": 25.737}, "sites": [["Ta", "6c", 0, 0, 0.3792], ["C", "3a", 0, 0, 0], ["S", "6c", 0, 0, 0.2251]], "relaxed_in": "r²SCAN+rVV10", "starting_structure": "a calculated one from the Materials Project"}, "values": {"unscreened_plasma_energy_of_free_electrons_eV": 4.22, "least_unscreened_plasma_energy_over_polarisations_eV": 1.58, "polarisation_of_plasmon_and_onset": "across c", "lowest_plasmon_eV": 1.89, "interband_onset_eV": null, "width_of_clear_window_above_plasmon_eV": 0.0, "reflectance_percent": {"450 nm": 33, "550 nm": 27, "633 nm": 22, "650 nm": 24}, "permittivity_at_633_nm": {"ε1": 6.3, "ε2": 2.6}, "dip_in_reflectance": {"wavelength_nm": 630, "reflectance_percent": 22}, "interband_ε2": {"0.5 eV": 56, "0.75 eV": 23, "1 eV": 6.6, "1.25 eV": 3.2, "1.5 eV": 2.6, "2 eV": 2.6, "3 eV": 10, "5 eV": 13}, "colour_CIELAB": {"L*": 59, "a*": -3, "b*": -9, "C*": 9}, "sunlight_absorbed_by_an_opaque_piece_percent": 51, "daylight_through_a_10_nm_film_percent": 59, "width_of_hyperbolic_range_eV": 1.15, "absorption_of_a_small_sphere_in_water_um2_per_um3": {"400 to 700 nm": 12, "700 to 1350 nm": 12}, "mean_interband_ε2_from_800_to_2500_nm": 15}, "ground_state": {"method": "r²SCAN+rVV10", "program": "dft", "energy_above_hull_meV_per_atom": 15, "magnetic_order": "none"}, "notes_on_the_results": {"notes": ["The free electrons' plasma energy is 4.22 eV (5.0 across c and 1.6 along c). The plasmon is given for light polarised across c, where the crystal conducts best. With the transitions between bands, the lowest plasmon lies at 1.89 eV, where that polarisation's ε₁ rises through zero and ε₂, with the free electrons' part, is 2.3. With such a loss a zero counts only if its width is under a fifth of its energy, and this one's width is 0.25 eV, which depends on the assumed damping. By axis, the lowest plasmons are: 1.89 eV across c and none under 8 eV (a zero at 0.37 eV is too damped) along c.", "Up to 8 eV, the mean ε₂ of the transitions between bands has local peaks of 56 at 0.5 eV, 13 at 3.3 eV and 15 at 4.8 eV. For light polarised across c, the ε₂ of the transitions between bands is already over 1 at 0.3 eV, the lowest energy that is looked at, so no onset is given. It is over 1 at the plasmon, so no clear window, in which it would stay under 1, opens there.", "At 633 nm, by axis, ε is 1.3 + 2.5i across c and 16 + 2.8i along c. Depending on the polarisation, it reflects 14% across c and 37% along c, a contrast of 23 points.", "Between 0.5 and 5 eV, a small sphere of it in water absorbs with its most prominent peak at 1.72 eV, where its cross-section for each volume is 48 μm² per μm³ and ε is −3.2 + 2.6i for the polarisation that absorbs most. The sphere's plasmon needs ε₁ near −3.5 and a small ε₂.", "From 0.60 eV to 1.75 eV the crystal is hyperbolic: ε₁ is negative for one polarisation and positive for another, and in both larger in size than ε₂. The loss matters least at 1.20 eV, where ε is −20 + 5.9i across c and 13 + 1.8i along c. Its lower end is set by the negative ε₁, and just beyond it ε is −80 + 82i across c. Its upper end is set by the negative ε₁, and just beyond it ε is −2.4 + 2.5i across c.", "The remaining notes are on the crystal's structure and ground state.", "The crystal lies 15 meV per atom above another structure of this formula, one from our own calculations in space group P3m1."]}, "run_times": {"this_property": ["r²SCAN+rVV10 single point with independent-particle optics (5 atoms, 784 k-points, 35 empty bands): 5.6 min on 4 vCPUs (AMD EPYC)."]}}